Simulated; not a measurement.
{"formula": "AuRh(SO4)2", "space_group": "C2/m", "property": "dielectric response", "method": {"name": "r²SCAN perturbation theory, at 0 K", "program": "dft"}, "notes": ["In our tests on crystals that have gaps under 1.5 eV and no Pb or Bi, the electronic permittivity was up to 40% off.", "The indices and the reflectance, at normal incidence, hold well below the gap and above the vibrations, and the polarisability is by Clausius and Mossotti's relation. A single permittivity is a mean over directions, and the single index and the reflectance follow from the mean electronic permittivity. The principal indices are listed lowest first, and the birefringence is their spread.", "Tensors have x along a and y in the plane of a and b, and a Born tensor is that of the atom at its site's listed position, with a row for each direction of the field. An element's sites are numbered in the structure's order.", "The listed frequencies are harmonic, at Γ and transverse, with each degenerate set given once, and a negative one is imaginary. Stability away from Γ wasn't calculated.", "The values leave out spin–orbit coupling.", "The remaining notes are on the crystal's structure and ground state.", "In our tests on compounds of Rh, Ir, Pd, Pt or Au with oxygen or a halogen, the gap in r²SCAN was typically 30 to 50% narrower than HSE06's, which may itself be too wide.", "With spin–orbit coupling a gap in r²SCAN is usually too narrow, so it needn't be nearer the real one than the gap without."], "caution": "Some of these results are doubtful; see the notes after them.", "structure": {"cell": {"a": 8.079, "b": 5.206, "c": 8.03, "beta": 98.53}, "sites": [["Au", "2a", 0, 0, 0], ["Rh", "2c", 0, 0, 0.5], ["S", "4i", 0.3324, 0, 0.3069], ["O", "4i", 0.2349, 0, 0.1384], ["O", "4i", 0.2383, 0, 0.4507], ["O", "8j", 0.0578, 0.268, 0.6831]], "relaxed_in": "r²SCAN", "starting_structure": "a calculated one from the Alexandria database"}, "values": {"static_permittivity": null, "electronic_permittivity": 4.07, "ionic_permittivity": null, "refractive_index": 2.02, "principal_refractive_indices": [1.897, 2.004, 2.141], "birefringence": 0.244, "reflectance_below_the_gap": 0.114, "electronic_polarisability_Å3_per_formula_unit": 20.2, "static_permittivity_tensor": null, "electronic_permittivity_tensor": [[4.21, 0, 0.48], [0, 4.02, 0], [0.48, 0, 3.97]], "born_charges_e": [{"site": "Au", "mean": 1.09, "tensor": [[1.28, 0, 0.37], [0, 0.37, 0], [0.44, 0, 1.61]]}, {"site": "Rh", "mean": 3.04, "tensor": [[3.22, 0, 0.07], [0, 3.58, 0], [-0.37, 0, 2.33]]}, {"site": "S", "mean": 4.72, "tensor": [[4.78, 0, -0.7], [0, 5.49, 0], [0.86, 0, 3.88]]}, {"site": "O1", "mean": -1.53, "tensor": [[-1.44, 0, -0.9], [0, -0.89, 0], [-0.9, 0, -2.27]]}, {"site": "O2", "mean": -1.61, "tensor": [[-2.68, 0, 1.62], [0, -0.75, 0], [0.74, 0, -1.39]]}, {"site": "O3", "mean": -1.82, "tensor": [[-1.46, -1.19, -0.12], [-1.19, -2.91, -0.48], [-0.36, -0.8, -1.09]]}], "infrared_active_frequencies_cm-1": [57, 62, 75, 132, 194, 249, 280, 317, 419, 464, 490, 563, 565, 695, 970, 985, 1050, 1148], "permittivity_that_each_adds": null, "other_optical_frequencies_cm-1": [-110, 134, 186, 228, 259, 340, 436, 492, 545, 565, 685, 1015, 1041, 1105, 1227], "highest_polar_longitudinal_frequency_cm-1": 1212}, "ground_state": {"method": "r²SCAN", "program": "dft", "energy_above_hull_meV_per_atom": 67, "magnetic_order": "none"}, "notes_on_the_results": {"notes": ["The least direct gap is only 1.37 eV in r²SCAN, whose gaps are usually too narrow, so the electronic permittivity and the figures that grow with it may be too large. In our tests r²SCAN's ε∞ was 7% above measurement in GaAs, but 29% in Cu₂O, whose band edge has d states.", "The static permittivity is too unsure to count as a result. A vibration at Γ is imaginary, at 110i cm⁻¹, so in r²SCAN the crystal would distort, unless zero-point motion or heat holds it. The ions' response holds only at a minimum. Moving the atoms along the vibration at 110i cm⁻¹ would lower the space group to P-1. As calculated, the static permittivity would be 6.98 along b, and from 5.28 to 6.17 in the plane of a and c, with a mean of 6.14.", "The lowest optical vibration's kinetic energy is 100% O, and the highest one's 60% O and 40% S.", "By site, the lowest vibration's kinetic energy is 77% O3 and 22% O1.", "The structure's symmetry forbids piezoelectricity."], "on_the_method": {"known_error": "In our tests against measurements, in r²SCAN, electronic permittivities under 5, in transition metals' compounds, were typically 10% off (4 crystals)."}}, "run_times": {"this_property": ["r²SCAN DFPT Γ-point phonons, permittivity and Born charges with their ground state (12 atoms, 147 k-points, further k-points of its own for the field's response): 76 s on 16 vCPUs (Intel Xeon)."]}}